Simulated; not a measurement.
{"formula": "Sr3(BO3)P", "space_group": "P6_3/mmc", "property": "point defect", "of": {"defect": "P vacancy"}, "method": {"name": "HSE06 supercell at one k-point, with the atoms held where r²SCAN left them after a search in PBEsol, and corrected for its size", "program": "VASP 6.6.1, with our DFT code for the band gap and the permittivities, and pydefect 0.10.1 for the correction", "known_error": "Seven anion vacancies' levels were 0.5 eV from measured ones on average."}, "notes": ["Charges from +3 to −1 were calculated, in a supercell of 64 atoms whose images lie 10.5 Å apart. There, at one mean-value k-point, away from Γ, VASP relaxed nine defect structures with PBEsol, and then, with r²SCAN, the best at each charge that the defect held. A relaxation stops, often at its first step in the second functional, once it is predicted to gain under 4 meV more in the first or 8 meV in the second, and that gain is counted. One that runs out of steps may have up to 50 meV left. The size correction (after Kumagai and Oba) uses a static permittivity of 10.5 to 12.6 by axis.", "The remaining notes are on the crystal's structure and ground state.", "The gap in r²SCAN is typically 20 to 30% too narrow, by our tests."], "caution": "Some of these results are doubtful; see the notes after them.", "structure": {"cell": {"a": 5.262, "c": 12.742}, "sites": [["Sr", "2b", 0, 0, 0.25], ["Sr", "4f", "1/3", "2/3", 0.6009], ["B", "2c", "1/3", "2/3", 0.25], ["P", "2a", 0, 0, 0], ["O", "6h", 0.4845, 0.969, 0.25]], "relaxed_in": "r²SCAN", "starting_structure": "a measured one from the Crystallography Open Database"}, "values": {"host_band_gap_eV": 2.91, "stable_charges": [2, 1, 0], "transition_levels": [{"charges": "+2/+1", "above_valence_band_eV": 0.88, "below_conduction_band_eV": 2.03}, {"charges": "+1/0", "above_valence_band_eV": 2.64, "below_conduction_band_eV": 0.27}]}, "ground_state": {"method": "r²SCAN", "program": "our DFT code", "energy_above_hull_meV_per_atom": 0, "magnetic_order": "none"}, "notes_on_the_results": {"notes": ["VASP then ran HSE06 on five of the defect's structures and on the perfect cell, with the atoms held. Those are the states that were stable in r²SCAN or might become so, and the hybrid hasn't tested any other charge. The valence-band top is the perfect cell's highest level, moved by r²SCAN's step from its k-point to the true top, and the gap of 2.9 eV is HSE06's by our DFT code.", "As the Fermi level rises through the gap, the defect's charge goes from +2 to +1, then 0. (+2/+1) lies 0.88 eV above the valence-band top and 2.03 eV below the conduction-band bottom. (+1/0) lies 2.64 eV above the valence-band top and 0.27 eV below the conduction-band bottom. No negative state was found to be stable in the gap (though the crossing (0/−1) lies only 0.44 eV inside the conduction band).", "Counting from the valence-band top, the study from r²SCAN's energies, in the same gap, has (+2/+1) at 0.97 eV; (+1/0) at 2.58 eV.", "At a charge of +2, with one unpaired electron, its 8 nearest Sr (at first 3.19 to 3.30 Å away) move about 0.15 Å outwards. At a charge of +1, its 8 nearest Sr (at first 3.19 to 3.30 Å away) move about 0.1 Å outwards. At a charge of 0, with one unpaired electron and 67% of the atoms' spin on six Sr, its 8 nearest Sr (at first 3.19 to 3.30 Å away) move about 0.05 Å outwards.", "HSE06 often makes so wide a gap too narrow, by a few tenths of an eV or, in the widest, by over 2 eV, so levels may lie further from one edge or both than is given, and one just inside the true gap may be missed."]}, "run_times": {"this_property": ["Our DFT code, r²SCAN single point (16 atoms, 50 k-points): 11 s on 4 vCPUs (AMD EPYC).", "Our DFT code, HSE06 single point with band energies (16 atoms, 50 k-points, bands at 2 k-points): 55 s on 16 vCPUs (AMD EPYC).", "Our DFT code, r²SCAN single point with band energies (16 atoms, 108 k-points, bands at 4 k-points): 12 s on 4 vCPUs (AMD EPYC).", "Our DFT code, r²SCAN DFPT Γ-point phonons, permittivity and Born charges with their ground state (16 atoms, 75 k-points, further k-points of its own for the field's response): 39 s on 16 vCPUs (AMD EPYC).", "pydefect, finite-size charge corrections, 17 runs: 2 to 3 s each on 4 vCPUs, summing to 41 s.", "Its runs, timed or not, include those on the perfect crystal, and the semilocal search for the defect's structures."]}}